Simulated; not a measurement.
{"formula": "CdTe", "space_group": "F-43m", "property": "the elastic constants, and the bulk, shear and Young's moduli", "method": {"name": "small strains, starting from the crystal as relaxed in BEEF-vdW", "program": "VASP 6.6.1", "run_in": "BEEF-vdW", "as_run": ["VASP strained the relaxed crystal, in BEEF-vdW."], "in_general": "The cell is strained slightly along each independent direction, its atoms are relaxed, and the elastic constants are read from the stresses, in the ground state's own method and magnetic order. The moduli are Hill's means for a dense polycrystal at 0 K. They say how a perfect crystal gives at first, and nothing of when it yields or breaks. Our DFT code, VASP or ABINIT gives the forces and stresses, and our own scripts fit the constants to them. Outside our DFT code they also relax the atoms, and they correct VASP's stress for its cutoff."}, "notes": ["VASP strained the relaxed crystal, in BEEF-vdW."], "values": {"bulk_modulus_in_GPa": 32, "shear_modulus_in_GPa": 12, "Young's_modulus_in_GPa": 32}, "structure": {"cell": {"a": 6.678}, "sites": [["Cd", "4a", 0, 0, 0], ["Te", "4c", 0.25, 0.25, 0.25]], "relaxed_in": "BEEF-vdW", "starting_structure": "a measured one from the Crystallography Open Database"}, "notes_on_the_results": {"notes": ["Elastic constants in GPa (atoms relaxed under strains of about 1%): C₁₁ = 42.2, C₁₂ = 27.1, C₄₄ = 16.8.", "A polycrystal, by Hill's mean: bulk modulus 32.2 GPa, shear modulus 12.2 GPa, Young's modulus 32.5 GPa, Poisson's ratio 0.33."]}, "run_times": {"this_calculation": ["The learned potential PET-OMat, finite-difference Hessian to precondition DFT's relaxation, 2 runs (2 atoms): 7 to 8 s each on 4 vCPUs (AMD EPYC).", "VASP, BEEF-vdW relaxation in a fixed cell for the elastic constants, 2 runs (2 atoms, 9×9×9 k-mesh, 2 steps): 48 to 76 s each on 16 vCPUs (AMD EPYC).", "Together these used 34 vCPU-minutes."]}}